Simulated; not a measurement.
{"series": "MoCl5* + SiH3* → MoCl4* + SiH3Cl*, on the clean faces of conductors", "what_changes": "the face", "about": "These values are gathered from the members' own records, and the series may have further members that aren't given here. A pair of members is compared in the methods that have both. The methods disagree on it if two put it in opposite orders, each by more than any stated margin, and it's otherwise too close to tell if one is within that margin. Signs are counted likewise. A percentage is null where the mean size is within the margin. Agreement between methods doesn't show that they're right.", "quantities": [{"quantity": "the reaction's energy, in eV", "methods_and_checks": ["Plane-wave PAW DFT. rev-vdW-DF2 made the structures and vibrations, from starts that learned potentials proposed, and r²SCAN+rVV10, optB88-vdW and RPBE are single points on those structures. optB88-vdW is close kin to rev-vdW-DF2, so their agreement shows little, and RPBE has no dispersion, so it binds large fragments too weakly. A star marks what is adsorbed. Each fragment is alone in its cell on a clean face, where a film that grows is crowded and rough. Energies are electronic, with no zero-point energy unless they say so. Against 9 binding energies of H, O and small molecules on Ru, Rh and Ir, derived from measurements, the mean absolute error was 0.33 eV (29% of the mean size) in rev-vdW-DF2, 0.49 (43%) in r²SCAN+rVV10, 0.33 (29%) in optB88-vdW and 0.29 (25%) in RPBE. In rev-vdW-DF2, all of them were too strong. RPBE's error is mostly that of NH₃ and two alkanes, which it binds too weakly or not at all. In rev-vdW-DF2, 7 differences between them of over 0.2 eV (0.61 on average) were 25% off, and 100% had the right sign. So rev-vdW-DF2 missed our pass mark (0.2 eV and 25%, with differences under 50% off and 85% right in sign). Trends between faces are barely tested. No measured case had a halogen, a precursor or a large ligand, or was on Mo or a compound. In all 26 whole reactions that were checked against tabulated enthalpies (of metal halides, carbonyls and RuO₄), all four methods put the way from the gaseous precursor to the film too far uphill, by a mean 1.6 to 1.9 eV a molecule (47% to 57% of the mean size). Their spread doesn't show this error, and how it's shared among the steps is unknown."], "members": [{"member": "Mo(110)", "rev-vdW-DF2": -0.37, "r²SCAN+rVV10": -0.29, "optB88-vdW": -0.41, "RPBE": -0.6}, {"member": "Mo(111)", "rev-vdW-DF2": 1.41, "r²SCAN+rVV10": 1.66, "optB88-vdW": 1.15, "RPBE": 1.2}, {"member": "Mo(321)", "rev-vdW-DF2": 0.66, "r²SCAN+rVV10": 0.72, "optB88-vdW": 0.55, "RPBE": 0.56}, {"member": "Mo₃Si(110)", "rev-vdW-DF2": -0.51, "r²SCAN+rVV10": -0.3, "optB88-vdW": -0.58, "RPBE": -0.54}, {"member": "Mo₅Si₃(110)", "note": "MoCl4* is 0.79 eV higher in rev-vdW-DF2 in the lowest pose found with no bond past the usual limit.", "rev-vdW-DF2": -0.26, "r²SCAN+rVV10": -0.31, "optB88-vdW": -0.22, "RPBE": -0.45}, {"member": "hexagonal MoSi₂(10-11)", "note": "SiH3Cl* is taken as it lands from the gas, with no full bond from its Si to the slab. A form with one may be much lower, and may be the one in which it lands on another face. MoCl5* moves an atom of the slab by 0.99 Å, so it doesn't simply lie on the face as that was cut. MoCl4* moves an atom of the slab by 0.96 Å, so it doesn't simply lie on the face as that was cut.", "rev-vdW-DF2": 0.42, "r²SCAN+rVV10": 0.74, "optB88-vdW": 0.3, "RPBE": -0.1}, {"member": "tetragonal MoSi₂(110)", "rev-vdW-DF2": -0.42, "r²SCAN+rVV10": -0.47, "optB88-vdW": -0.4, "RPBE": -0.35}, {"member": "tetragonal MoSi₂(112)", "note": "SiH3Cl* is taken as it lands from the gas, with no full bond from its Si to the slab. A form with one may be much lower, and may be the one in which it lands on another face.", "rev-vdW-DF2": 0.68, "r²SCAN+rVV10": 0.69, "optB88-vdW": 0.6, "RPBE": 0.51}]}, {"quantity": "the barrier, as the rise from the reactants to the highest of them, the top and the products, in eV"}]}